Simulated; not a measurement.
{"formula": "Ca4GeSe5", "space_group": "I4", "property": "relaxed structure and formation energy", "method": {"name": "r²SCAN+rVV10", "program": "dft", "known_error": "On compounds with a large volume per atom in our tests, it missed measured formation enthalpies by 0.06 eV per atom and volumes by 1.7% on average. Its competing phases and elements may have used one too. Put on one zero, their energies agreed within 0.13 meV per atom in nine of ten, but about one magnetic run in fifty ended in another state."}, "notes": ["A learned potential took the relaxation's first steps, and DFT finished it. No distortion of lower symmetry was looked for, except any that an order of spins or orbitals brings, so the crystal may be unstable against one.", "The hull is built from a list of measured and predicted phases of these elements, in the same method. Most of those were relaxed by a learned potential and then loosely by DFT, which in a few left the potential's cell as it was.", "A label such as Se1 counts that element's sites, in the structure's order.", "The formation energy is relative to fcc Ca, diamond Ge and trigonal Se.", "Our list of phases has no other structure of this formula, so none was compared.", "The gap in r²SCAN+rVV10 is typically 20 to 30% too narrow, by our tests."], "values": {"formation_energy_eV_per_atom": -1.882, "energy_above_hull_meV_per_atom": 36, "cohesive_energy_eV_per_atom": 4.52, "band_gap_eV": 2.38, "gap_is_direct": false, "least_direct_gap_eV": 2.61, "density_g_per_cm3": 4.1, "volume_Å3_per_atom": 25.41, "magnetic_order": "none", "dimensions_of_bonding": 3, "is_polar": true, "nearest_neighbours_Å": {"Ge–Se": 2.55, "Ca–Se": 2.93}, "neighbours": {"Ca": "6 Se at 2.93 to 2.98 Å [CaSe₆ octahedron, angles 85 to 93°]", "Ge": "5 Se (1 at 2.55 and 4 at 2.91 Å) [GeSe₅ square pyramid; 1 more Se at 3.34 Å]", "Se1": "1 Ge at 2.55 Å and 4 Ca at 2.95 Å", "Se2": "1 Ge at 2.91 Å and 5 Ca at 2.93 to 2.98 Å"}, "lowest_mixture_of_other_formulas": [{"formula": "CaSe", "space_group": "Fm-3m", "share_of_atoms": 0.8, "formation_energy_eV_per_atom": -2.337, "structure_is_from": "the Materials Project"}, {"formula": "GeSe", "space_group": "R-3m", "share_of_atoms": 0.2, "formation_energy_eV_per_atom": -0.242, "structure_is_from": "Alexandria"}], "energy_above_that_mixture_meV_per_atom": 36}, "structure": {"cell": {"a": 9.286, "c": 5.893}, "sites": [["Ca", "8c", 0.1008, 0.3004, 0], ["Ge", "2a", 0, 0, 0.4677], ["Se", "2a", 0, 0, 0.035], ["Se", "8c", 0.0987, 0.2963, 0.4988]], "relaxed_in": "r²SCAN+rVV10", "before_relaxation": {"source": "a calculated one from the Alexandria database", "space_group": "I4", "cell": {"a": 9.375, "c": 5.94}, "sites": [["Ca", "8c", 0.101, 0.3003, 0], ["Ge", "2a", 0, 0, 0.4697], ["Se", "2a", 0, 0, 0.0301], ["Se", "8c", 0.0984, 0.2959, 0.4987]]}}, "notes_on_the_results": {"notes": ["Through its 6 Se, Ca shares edges with 9 Ca and 2 Ge, and corners with 5 Ca (Ca–Se–Ca 172 to 179°) and 2 Ge. Through its 5 Se, Ge shares edges with 8 Ca, and corners with 8 Ca.", "The GeSe in the mixture lies 29 meV per atom below a measured form, which is in space group Pnma (COD 1528768).", "The relaxed crystal is itself among the listed phases, one from Alexandria.", "No moments survive from a start with parallel spins.", "The band gap is indirect, from the zone-boundary point k = (0.5, 0.5, 0.5) to the zone-boundary point k = (0.5, 0.5, 0). The least direct gap lies at the zone-boundary point k = (0.5, 0.5, 0.5). Here k is in the reciprocal axes of the conventional cell."]}, "run_times": {"relaxation_and_ground_state": ["The learned potential PET-MAD, first guess at the structure, which DFT may not use (10 atoms): 14 s on 4 vCPUs (Intel Xeon).", "r²SCAN+rVV10 single point, 2 runs (10 atoms): 16 s (32 k-points, spin-polarised) and 21 s (160 k-points) on 4 vCPUs (AMD EPYC).", "r²SCAN+rVV10 relaxation (10 atoms, 32 k-points, 5 steps): 15 s on 4 vCPUs (AMD EPYC).", "r²SCAN+rVV10 single point with band energies, 2 runs (10 atoms, 45 k-points): 14 s (bands at 13 k-points) and 27 s (bands at 42 k-points) on 4 vCPUs (AMD EPYC).", "Together these used 7.1 vCPU-minutes."]}}